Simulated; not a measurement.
{"formula": "BaF2", "space_group": "Pnma", "property": "point defect", "of": {"defect": "Ho on Ba's site"}, "method": {"name": "r²SCAN supercell at one k-point, searched from several starting structures in PBEsol, corrected for its size, and set against HSE06's band edges, with the 4f electrons of Ho held in the core, as many as Ho³⁺ has", "program": "VASP 6.6.1, with our DFT code for the band edges and the permittivity, and pydefect 0.10.1 for the correction", "known_error": "This sort of defect wasn't checked systematically, but donors' levels deeper than 0.1 eV were 0.4 eV from measured ones on average, and anion vacancies' 0.6 eV; any level at which the 4f shell of Ho gains or loses an electron is missing, and so is any charge that needs one; formation energies were 0.5 eV off for Schottky and Frenkel pairs, nearly all in halides, and a like calculation of neutral oxygen vacancies was 0.8 eV off."}, "notes": ["Charges from +1 to −3 were calculated, in a supercell of 48 atoms whose images lie 10.4 Å apart. There, at one mean-value k-point, away from Γ, VASP relaxed 22 defect structures with PBEsol, and then, with r²SCAN, the best at each charge that the defect held. A relaxation stops, often at its first step in the second functional, once it is predicted to gain under 4 meV more in the first or 8 meV in the second, and that gain is counted. One that runs out of steps may have up to 50 meV left. The size correction (after Kumagai and Oba) uses a static permittivity of 10.1 to 11.3 by axis.", "Only the nearest neighbours are listed, so longer bonds may be left out.", "The remaining notes are on the crystal's structure and ground state.", "A real form can lie above another if it is made at high pressure or temperature. DFT can also misrank two forms, as r²SCAN puts rutile above anatase, and hcp Co above bcc.", "The gap of a halide in r²SCAN is typically 25 to 35% too narrow, by our tests."], "caution": "Some of these results are doubtful; see the notes after them.", "structure": {"cell": {"a": 6.692, "b": 4.042, "c": 7.929}, "sites": [["Ba", "4c", 0.2492, 0.25, 0.1161], ["F", "4c", 0.3578, 0.25, 0.4308], ["F", "4c", 0.4699, 0.25, 0.8305]], "relaxed_in": "r²SCAN", "starting_structure": "a calculated one from the Materials Project"}, "values": {"stable_charges": null, "transition_levels": null, "formation_energy_with_fermi_level_at_valence_band_top_eV": null, "formation_energy_with_fermi_level_in_mid_gap_eV": null}, "ground_state": {"method": "r²SCAN", "program": "our DFT code", "energy_above_hull_meV_per_atom": 20, "magnetic_order": "none"}, "notes_on_the_results": {"notes": ["The band edges are HSE06's, by our DFT code, 9.1 eV apart. Aligned by the mean electrostatic potential, HSE06's valence-band top lies 1.03 eV below r²SCAN's, and its conduction-band bottom 0.34 eV above r²SCAN's, whose gap is 7.75 eV with the supercell's settings. Unless it is said below, a deep level stays put while those edges move, so its depth changes by that edge's shift.", "The defect's levels aren't settled, since at a charge of −3 the whole cell rearranged. Started from the same rearrangement, the perfect supercell gains nothing that matters in PBEsol, so the rearrangement is the defect's own, and reaches too far for this cell.", "The study goes on without counting those runs of the defect, so none of the numbers below is settled. As the Fermi level rises through the gap, the defect's charge goes from +1 to 0, then −1. (+1/0) lies 8.30 eV above the valence-band top and 0.82 eV below the conduction-band bottom. (0/−1) lies 8.38 eV above the valence-band top and 0.74 eV below the conduction-band bottom. A missing state could only deepen the donor level.", "At a charge of +1, it has 7 F at 2.25 to 2.27 Å, where Ba had 9 F at 2.60 to 3.02 Å (of which 2 F are now 3.34 Å away). At a charge of 0, with one unpaired electron and 69% of the atoms' spin on one Ho, it has 6 F at 2.25 to 2.31 Å, where Ba had 9 F at 2.60 to 3.02 Å (of which 3 F are now 3.47 to 4.24 Å away), and lies 0.3 Å off the site, and one F atom has moved 1.4 Å away from the defect's site. At a charge of −1, it has 6 F at 2.24 to 2.44 Å, where Ba had 9 F at 2.60 to 3.02 Å (of which 3 F are now 3.56 to 4.47 Å away), and lies 0.3 Å off the site, and one F atom has moved 1.6 Å away from the defect's site.", "Formation energy, not settled: −2.06 eV with the Fermi level in mid-gap (−6.62 eV at the valence-band top and 0.94 eV at the conduction-band bottom), under the conditions of growth that favour the defect most, with chemical potentials, counted from the elements at 0 K, of 0.00 eV for Ho and −0.11 eV for Ba, in equilibrium with elemental Ho and solid Ba₄Ho₃F₁₇ (structure by analogy). Where the energy is below zero, the defect would form until it had moved the Fermi level.", "At a charge of 0 the defect can capture a hole from the valence-band top, which frees 8.30 eV. Its luminescence isn't settled, since its levels aren't, so these numbers are only for information. The atoms then rearrange, by 9.6 amu^½ Å in mass-weighted distance, and give 2.52 eV to phonons, so the emission peaks at 5.77 eV. Of that relaxation, 0.74 eV is the correction for the cell's size, mostly for the ions' polarisation beyond it. The motion and its forces are only those within the cell. An atom moves by 1.5 Å or more, so that distance is too long if a like site lies nearer. By the forces that set off that motion, the phonons' mean energy is 26 meV, and so the Huang–Rhys factor is 96. That makes the band 0.60 eV wide at half its height in the cold, and 0.89 eV at 300 K. The two states' parabolas cross 3.3 eV up, which is the classical barrier to capture without light. Any error in HSE06's gap passes into these energies.", "At a charge of −3 at least one starting structure didn't settle, or rearranged the whole cell, and is left out. The 4f electrons of Ho are held in the core, so any band edge, level or trapping that they would bring is left out.", "These further numbers aren't settled. Another state at a charge of −3 isn't counted, since the whole cell rearranged. If it is counted, then by r²SCAN's own states, at +1, 0, −1, −2 and −3, (−1/−3) lies 0.36 eV below the conduction-band bottom.", "The remaining notes are on the crystal's structure and ground state.", "The crystal lies 20 meV per atom above another structure of this formula, a measured one (COD 9009004) in space group Fm-3m."]}, "run_times": {"this_property": ["Our DFT code, r²SCAN single point (12 atoms, 54 k-points): 9 s on 4 vCPUs (AMD EPYC).", "Our DFT code, HSE06 single point (12 atoms, 45 k-points): 27 s on 16 vCPUs (AMD EPYC).", "Our DFT code, r²SCAN single point with band energies (12 atoms, 108 k-points, bands at 4 k-points): 12 s on 4 vCPUs (AMD EPYC).", "Our DFT code, r²SCAN DFPT Γ-point phonons, permittivity and Born charges with their ground state (12 atoms, 54 k-points, further k-points of its own for the field's response): 25 s on 16 vCPUs (AMD EPYC).", "pydefect, finite-size charge corrections, 28 runs: 2 to 4 s each on 4 vCPUs (AMD EPYC), summing to 76 s.", "Its runs, timed or not, include those on the perfect crystal, and any on an element, but not those behind its hull of competing phases."]}}